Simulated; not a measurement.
{"formula": "Ba2IrO5", "space_group": "Pnma", "property": "vacancy", "of": {"defect": "O vacancy", "site": ["O", "8d", 0.1803, 0.0092, 0.6182], "charge": 0}, "method": {"name": "r²SCAN supercell, relaxed in a fixed cell", "program": "dft", "known_error": "In 25 pure metals the vacancy's energy was 0.3 eV from the measured one on average and up to 1.1 eV off, and O's in twelve oxides 0.8 eV and up to 1.9; no alloy or metallic compound was checked, and of magnetic compounds only two oxides, whose O vacancies were 0.3 and 0.9 eV too high."}, "notes": ["It is in an antiferromagnetic supercell of 128 atoms that repeats every 13.5 Å.", "In the compound the chemical potential of O is at most its element's, and wherever it is lower, the vacancy costs less by as much.", "Only the neutral defect was calculated, though in a crystal with a gap a charged one may cost less.", "An element's sites are numbered in the order in which the structure lists them.", "The values leave out spin–orbit coupling.", "The remaining notes are on the crystal's structure and ground state.", "With spin–orbit coupling a gap in r²SCAN is usually too narrow, so it needn't be nearer the real one than the gap without.", "The magnetic orders were compared without spin–orbit coupling, which is strong on Ir, and can change which is lowest.", "r²SCAN can choose the wrong magnetic order, or give one to a crystal that really has none."], "caution": "The crystal's structure or ground state is in some doubt; see the notes after the results.", "structure": {"cell": {"a": 7.348, "b": 5.684, "c": 11.553}, "sites": [["Ba", "4c", 0.0165, 0.25, 0.2128], ["Ba", "4c", 0.3358, 0.25, 0.9202], ["Ir", "4c", 0.3307, 0.25, 0.5637], ["O", "4a", 0, 0, 0], ["O", "4c", 0.2077, 0.25, 0.4127], ["O", "4c", 0.4752, 0.25, 0.6985], ["O", "8d", 0.1803, 0.0092, 0.6182]], "relaxed_in": "r²SCAN", "starting_structure": "a calculated one from the Alexandria database"}, "values": {"formation_energy_with_its_atom_put_in_its_element_eV": 2.42, "the_same_with_no_atom_moved_eV": 3.27, "element_as": "O₂ molecules", "change_of_net_moment_muB": 0.0}, "ground_state": {"method": "r²SCAN", "program": "dft", "energy_above_hull_meV_per_atom": 0, "magnetic_order": "antiferromagnetic"}, "notes_on_the_results": {"notes": ["Of the sites that DFT relaxed, the cheapest is O4.", "Relaxing moves the nearest atom, Ir, by 0.27 Å inwards.", "The crystal's gap in r²SCAN is 0.84 eV, and the vacancy leaves 1.0 electrons in it, about 0.3 eV above the valence band. Further filled levels lie up to about 0.1 eV above the valence band.", "A learned potential (PET-OMat) gave DFT its first guesses, and found no other low minimum by pushing the atoms around this vacancy. From the undistorted crystal, DFT reached the same energy. Also relaxed: O3 from a pushed guess, 0.10 eV higher (its largest move is O's 0.98 Å, its shortest new contact is Ba–O at 2.97 Å and its highest filled level lies about 0.6 eV above the valence band); O3 from its first guess, 0.16 eV higher (its largest move is O's 0.29 Å and its highest filled level lies about 0.7 eV above the valence band); O1, 0.63 eV higher (its largest move is O's 0.30 Å and its highest filled level lies about 0.5 eV above the valence band); O2, 0.73 eV higher.", "The remaining notes are on the crystal's structure and ground state.", "The ground state's band edges weren't searched for again with spin–orbit coupling, so its gap with that may be too wide.", "Without a U, the gap in r²SCAN of a compound with moments on an open d shell can be several times too narrow."]}, "run_times": {"this_property": ["The learned potential PET-OMat, relaxations of a supercell with a vacancy (127 atoms, 4 defect positions): 3.3 min on 16 vCPUs (AMD EPYC).", "r²SCAN relaxation in a fixed cell (127 atoms, 9 k-points, spin-polarised, 11 steps): 7.7 min on 16 vCPUs (AMD EPYC).", "r²SCAN relaxation in a fixed cell, 5 runs (9 k-points, spin-polarised): from 9 s (128 atoms, 5 steps) to 16 s (127 atoms, 11 steps) on one H100 GPU, summing to 60 s.", "r²SCAN relaxation in a fixed cell, 2 runs (127 atoms, 9 k-points, spin-polarised): 5.0 min (8 steps) and 7.4 min (9 steps) on 16 vCPUs (AMD EPYC).", "r²SCAN single point, 8 runs (127 atoms, spin-polarised): from 2.0 min (9 k-points) to 7.2 min (3×3×3 k-mesh) on 16 vCPUs, summing to 28 min.", "r²SCAN single point (32 atoms, 108 k-points, spin-polarised): 4 s on one H100 GPU.", "r²SCAN single point (32 atoms, 36 k-points, spin-polarised): 56 s on 4 vCPUs (Intel Xeon 6975P-C).", "r²SCAN single point, 2 runs (127 atoms, spin-polarised): 3.1 min (9 k-points) and 7.8 min (3×3×3 k-mesh) on 16 vCPUs (AMD EPYC).", "Together these used 17 vCPU-hours and 65 s of an H100.", "Its runs, timed or not, include those on the perfect crystal, but not any shared ones behind its element's energy."]}}